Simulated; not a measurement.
{"formula": "FeSn(BO3)2", "space_group": "P-1", "property": "electronic permittivity and Born charges", "method": {"name": "HSE06 perturbation theory, with the ions held, on the structure from r²SCAN+U (U = 2.5 eV on Fe), in its magnetic order", "program": "dft", "known_error": "In our tests of HSE06 on 15 magnetic insulators, beside four in which it gave no value or didn't finish, the electronic permittivity was typically 6% from the measured one, and no crystal's mean error was much over 10%, except in two compounds of Eu, whose values were 20 and 51% too high."}, "notes": ["The indices and the reflectance, at normal incidence, hold well below the gap and above the vibrations, and the polarisability is by Clausius and Mossotti's relation. A single permittivity is a mean over directions, and the single index and the reflectance follow from the mean electronic permittivity. The principal indices are listed lowest first, and the birefringence is their spread.", "Tensors have x along a and y in the plane of a and b, and a Born tensor is that of the atom at its site's listed position, with a row for each direction of the field. An element's sites are numbered in the structure's order.", "The structure's stability wasn't tested in HSE06.", "The values leave out spin–orbit coupling.", "The remaining notes are on the crystal's structure and ground state.", "The crystal's structure is within 0.1 Å of space group R-3.", "In our tests on oxides, the gap in r²SCAN with a U missed measured ones by 0.5 eV on average, and was about as often too wide as too narrow.", "r²SCAN+U can choose the wrong magnetic order, or give one to a crystal that really has none.", "With a U, an order of the d orbitals can distort a crystal far more than it really does."], "values": {"electronic_permittivity": 3.37, "refractive_index": 1.84, "principal_refractive_indices": [1.761, 1.869, 1.874], "birefringence": 0.113, "reflectance_below_the_gap": 0.087, "electronic_polarisability_Å3_per_formula_unit": 10.4, "electronic_permittivity_tensor": [[3.51, 0, 0], [0, 3.49, 0.01], [0, 0.01, 3.1]], "born_charges_e": [{"site": "Fe", "mean": 2.45, "tensor": [[2.42, -0.02, -0.07], [-0.01, 2.32, -0.06], [-0.08, -0.05, 2.62]]}, {"site": "Sn", "mean": 4.26, "tensor": [[4.38, 0.17, -0.01], [-0.19, 4.4, 0.01], [0, 0.01, 3.99]]}, {"site": "B", "mean": 2.25, "tensor": [[2.96, -0.24, -0.01], [0.25, 2.93, 0], [-0.01, -0.01, 0.85]]}, {"site": "O1", "mean": -1.88, "tensor": [[-1.8, -0.31, 0.31], [-0.41, -2.45, -0.25], [0.26, -0.23, -1.39]]}, {"site": "O2", "mean": -1.87, "tensor": [[-2.63, -0.06, 0.09], [-0.15, -1.61, 0.38], [0.1, 0.32, -1.38]]}, {"site": "O3", "mean": -1.85, "tensor": [[-1.92, 0.54, -0.34], [0.41, -2.23, -0.11], [-0.3, -0.06, -1.39]]}]}, "structure": {"cell": {"a": 4.731, "b": 4.749, "c": 5.739, "alpha": 90.47, "beta": 113.99, "gamma": 119.7}, "sites": [["Fe", "1a", 0, 0, 0], ["Sn", "1g", 0, 0.5, 0.5], ["B", "2i", 0.4921, 0.2462, 0.7396], ["O", "2i", 0.2072, 0.9544, 0.742], ["O", "2i", 0.2133, 0.7464, 0.2599], ["O", "2i", 0.4835, 0.5314, 0.7401]], "relaxed_in": "r²SCAN+U (U = 2.5 eV on Fe)", "starting_structure": "a calculated one, made by putting other elements into a structure from the Materials Project or the Crystallography Open Database and relaxing it with the learned potential PET-OMat"}, "ground_state": {"method": "r²SCAN+U", "program": "dft", "energy_above_hull_meV_per_atom": 0, "magnetic_order": "antiferromagnetic"}, "notes_on_the_results": {"notes": ["The remaining notes are on the crystal's structure and ground state.", "The crystal's relaxation began in space group R-3 with 10 atoms in the primitive cell, and didn't keep that symmetry."]}, "run_times": {"this_property": ["HSE06 single point (20 atoms, 24 k-points, spin-polarised): 7.2 min on 16 vCPUs (AMD EPYC).", "HSE06 DFPT permittivity and Born charges with their ground state (20 atoms, 24 k-points, further k-points of its own for the field's response, spin-polarised): 6.2 min on 16 vCPUs (AMD EPYC).", "Together these used 3.6 vCPU-hours."]}}